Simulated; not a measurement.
{"formula": "FeNi2GaN", "space_group": "P4/mmm", "property": "magnetic ground state among collinear orders", "method": {"name": "r²SCAN", "program": "dft", "known_error": "On metals of V to Ni other than oxides and halides in our tests, it told rightly whether a magnet has a net moment or is an antiferromagnet in 82 of 96, made strong magnets' net moments 14% too large on average, and gave moments to 13 of 22 that have no magnetic order. Its competing phases and elements may have used any of our builds. Put on one zero, their energies agreed within 0.13 meV per atom in nine of ten, but about one magnetic run in fifty ended in another state."}, "notes": ["The moments are spins alone, and a site's is that within a sphere whose radius is about 0.4 of its atom's shortest bond.", "The polarisation is averaged over about 0.1 eV.", "Moments that are too large can reverse the polarisation's sign, as they do in iron.", "In our tests r²SCAN made most magnetic metals' net moments too large, a few by over half. A weak moment can be several times too large, and even a large one may not be real."], "caution": "Some of these results are doubtful; see the notes after them.", "structure": {"cell": {"a": 3.759, "c": 3.776}, "sites": [["Fe", "1a", 0, 0, 0], ["Ni", "2e", 0, 0.5, 0.5], ["Ga", "1c", 0.5, 0.5, 0], ["N", "1b", 0, 0, 0.5]], "relaxed_in": "r²SCAN", "starting_structure": "a calculated one from the Alexandria database"}, "values": {"magnetic_order": "ferromagnetic", "kind_of_order_is_decided_in_this_method": true, "net_moment_μB_per_formula_unit": 2.2, "magnetisation_T": 0.48, "site_moments_μB": {"Fe": 2.18, "Ga": -0.06, "N": 0.04}, "spin_polarisation_at_fermi_level_percent": 7, "list_of_orders": [{"order": "parallel spins", "energy_meV_per_magnetic_atom": 0}, {"order": "spins opposed in none of the Fe–Fe pairs at 3.76 Å and half at 3.78 Å", "energy_meV_per_magnetic_atom": 19.4}, {"order": "spins opposed in none of the Fe–Fe pairs at 3.76 Å and all at 3.78 Å", "energy_meV_per_magnetic_atom": 41}, {"order": "spins opposed in all of the Fe–Fe pairs at 3.76 Å and all at 3.78 Å", "energy_meV_per_magnetic_atom": 42}]}, "ground_state": {"method": "r²SCAN", "program": "dft", "energy_above_hull_meV_per_atom": 158}, "notes_on_the_results": {"notes": ["By their coarse meshes of k-points, the list's energies can be several meV off.", "The pairs that N bridges at over 140° are Fe–N–Fe at 3.78 Å (180°).", "This is the lowest state found from 12 collinear starts. The list's distances and energies, per Fe, are from rougher runs with fewer k-points, on the structure relaxed from parallel spins. With the two compared states relaxed and with the full k-points, the best other state of short period (spins opposed in none of the pairs at 3.76 Å and all at 3.78 Å) lies 37 meV per Fe higher. An order that turns over less often, as with two layers up and two down, or unevenly, as with one spin in four, lies closer to parallel spins, at +19.4 meV per Fe with the full k-points, but isn't counted as the best other state. The list leaves out further states, from +79 up."]}}